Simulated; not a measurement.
{"formula": "NbWNi6", "space_group": "Pmm2", "property": "orbital make-up of the electronic states", "method": {"name": "r²SCAN, with Löwdin's projections of the states", "program": "our DFT code", "known_error": "In our tests on 61 crystals, our DFT code and VASP agreed within 0.05 eV on a centre and 1 point on a share nine times in ten, but another choice of orbitals often changes a share by 10 to 60% of itself, and typically moves a centre by 0.1 eV, or by 0.3 for an early metal's d and 0.7 for a metal's p."}, "notes": ["Our DFT code projects the states on free atoms' orbitals, made orthogonal by Löwdin's method, and our own script averages over energy, so counts and shares are approximate.", "A shell's centre is the mean energy of the middle 80% of its filled states, over all its element's atoms, and its marks are the means around their 10% and 90% points. Its count includes its share of the bonds, so a formally empty shell has one too.", "Energies are from the Fermi level, and states are counted down to −12 eV, or −17 for Nb 4d and W 5d. A shell may have gaps between its marks, so its centre is a mean and needn't be a level. Weight in a distant band can pull a mark far out, and the centre too.", "Densities of states are of both spins, and are converged to about 5%, except beside narrow peaks and in dips. Those at the Fermi level are averaged over about 0.1 eV, so beside a steep edge they take in its tail.", "The rest of the states lies in shells that aren't named, such as most elements' outer s, or in no orbital, as between the atoms. Most metals' empty p shells aren't projected on, so their neighbours' counts and shares take in part of that weight.", "These states are calculated without spin–orbit coupling, which would split W 5d."], "structure": {"cell": {"a": 4.216, "b": 5.019, "c": 4.459}, "sites": [["Nb", "1a", 0, 0, 0], ["W", "1d", 0.5, 0.5, 0.3026], ["Ni", "1b", 0, 0.5, 0.9859], ["Ni", "1c", 0.5, 0, 0.3312], ["Ni", "2g", 0, 0.2559, 0.4924], ["Ni", "2h", 0.5, 0.254, 0.809]], "relaxed_in": "r²SCAN", "starting_structure": "a calculated one, made by putting other elements into a structure from the Materials Project or the Crystallography Open Database and relaxing it with the learned potential PET-OMat"}, "values": {"filled_shells": {"Nb 4d": {"electrons_per_atom": 4.4, "centre_eV": -3.37, "lower_mark_eV": -5.4, "upper_mark_eV": -1.0}, "W 5d": {"electrons_per_atom": 5.1, "centre_eV": -3.51, "lower_mark_eV": -5.4, "upper_mark_eV": -0.9}, "Ni 3d": {"electrons_per_atom": 8.8, "centre_eV": -2.33, "lower_mark_eV": -4.2, "upper_mark_eV": -0.9}}, "states_at_the_fermi_level_per_eV_per_atom": 0.58, "mean_states_per_eV_per_atom_in_ranges_from_the_fermi_level": {"−1.5 to 0 eV": 1.33, "−0.3 to 0 eV": 0.66, "0 to 0.3 eV": 0.57, "0 to 1.5 eV": 0.66}, "shares_at_the_fermi_level_percent": {"Ni 3d": 58, "W 5d": 18, "Nb 4d": 10, "the rest": 13}, "states_at_the_fermi_level_per_eV_per_atom_of_its_element": {"Nb 4d": 0.48, "W 5d": 0.85, "Ni 3d": 0.44}}, "ground_state": {"method": "r²SCAN", "program": "our DFT code", "energy_above_hull_meV_per_atom": 0, "magnetic_order": "none"}, "notes_on_the_results": {"notes": ["Within 1.5 eV of the Fermi level the density of states, per eV and atom and averaged over about 0.1 eV, is highest (2.37) at −1.35 eV. Within 1.5 eV of the Fermi level it is lowest (0.52) at +0.90 eV."]}, "run_times": {"this_property": ["Our DFT code, r²SCAN single point with density of states (8 atoms, 504 k-points, 3,120-point k-mesh for the density of states): 40 s on 16 vCPUs (AMD EPYC)."]}}